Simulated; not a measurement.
{"material": "amorphous Ga₀.₉Sr₀.₁O₁.₄₅ on GaN", "family": "amorphous insulators on GaN and silicon carbide", "design": {"channel": "GaN", "host": "Ga", "guest": "Sr", "share": 0.1, "nitrogen": 0}, "what": "one periodic stack of amorphous Ga₀.₉Sr₀.₁O₁.₄₅ and GaN(0001), with two interfaces", "formula": "Ga166Sr5H18N120O83", "method": "Quenched from the melt with the learned potential PET-MAD, and partly relaxed in r²SCAN with the channel's inner planes held. The barriers use this stack's line-up, HSE06 edges for the channel, and dielectric-dependent PBE0 edges for the vibrating glass. The channel is two mirrored halves, whose backs are capped with hydrogen and face each other across a gap.", "check_against_measurements": {"summary": "Barriers for holes were compared with 18 photoemission values from three groups, mostly of simple oxides on GaN. A change of insulator within one group's values was 0.63 eV off, against 1.03 eV for predicting no change, but among the metal oxides alone it was hardly better than predicting no change. Barriers for electrons failed the same check (1.6 eV off, no better than no change), and oxynitrides, the interface's own dipole and the other properties are unchecked.", "properties": {"barrier for holes": {"bar": "missed, with an error in a change of 0.63 eV, where 0.5 was allowed and predicting no change gives 1.03", "least_change_taken_as_resolved": "0.65 eV"}}, "failed": {"barrier for electrons": "an error in a change of 1.63 eV, against a bar of 0.50 and 1.60 for predicting no change"}}, "known_limit": "Against 12 measured cases on GaN and SiC, ten of this method's conduction edges were within about 0.8 eV, as often high as low. MgO's was about 3 eV too low, and that of an oxide of Al and Ti 1.5 eV too high. So a change in the barrier for electrons between insulators was no better than predicting none.", "caveats": ["By our own rule, a cell is partly crystallised if its cations' strongest Bragg peak is over half a perfect crystal's. Glassy ones have 0.15 to 0.4 of it, and some lie between.", "The hybrid's gaps of these glasses can miss those of real films by about 2 eV either way. Silica's is 9.9 eV against a measured 8.9 (Afanas'ev and Stesmans, 2000), and MgO's barriers on GaN are 2.3 eV for holes and 0.1 for electrons, against a measured 1.2 and 2.8 (Supardan and colleagues, 2019)."], "against_photoemission": "This very pair wasn't compared. In the check's Ga₂O₃ on GaN, the insulator's conduction edge over the channel's valence edge is 0.38 eV below one group's measured value, and the barrier for holes is within 0.1 eV of one group's measured value. This design may miss by another amount.", "quench_ps": 13.8, "partly_crystallised": false, "strongest_bragg_peak_of_the_cations": 0.175, "barriers_ev": {"electrons": 1.044, "holes": 0.687}, "r2scan_gap_at_one_k_point_ev": 1.749, "largest_force_left_ev_angstrom": 0.058, "structure_from_learned_potential": {"lattice_angstrom": [[9.567, 5.524, 0.0], [-9.567, 5.524, 0.0], [0.0, 0.0, 48.484]], "sites_fractional": [["Ga", 0.0022, 0.4983, 0.5772], ["Ga", 0.1649, 0.8327, 0.5714], ["Ga", 0.0004, 0.0033, 0.5804], ["Ga", 0.1624, 0.3311, 0.5783], ["Ga", 0.3369, 0.6652, 0.5768], ["Ga", 0.3377, 0.1641, 0.578], ["Ga", 0.4916, 0.4923, 0.5794], ["Ga", 0.6707, 0.8336, 0.5782], ["Ga", 0.4992, 0.9975, 0.581], ["Ga", 0.665, 0.3334, 0.5775], ["Ga", 0.835, 0.6647, 0.5783], ["Ga", 0.8312, 0.1716, 0.5798], ["N", 0.169, 0.6667, 0.565], ["N", 0.334, 0.9941, 0.5645], ["N", 0.1687, 0.1652, 0.5665], ["N", 0.3302, 0.4967, 0.5649], ["N", 0.5027, 0.8321, 0.5653], ["N", 0.5002, 0.3347, 0.5642], ["N", 0.6646, 0.6609, 0.5667], ["N", 0.8345, 0.0041, 0.5662], ["N", 0.6609, 0.1643, 0.5658], ["N", 0.8364, 0.5001, 0.5651], ["N", 0.9985, 0.8351, 0.5652], ["N", 0.9988, 0.3328, 0.5642], ["Ga", 0.1671, 0.6652, 0.524], ["Ga", 0.3359, 0.0011, 0.5243], ["Ga", 0.167, 0.1664, 0.5257], ["Ga", 0.3332, 0.4989, 0.5249], ["Ga", 0.5009, 0.8341, 0.5252], ["Ga", 0.5004, 0.3342, 0.5247], ["Ga", 0.6654, 0.6652, 0.5257], ["Ga", 0.8335, 0.0012, 0.5257], ["Ga", 0.6659, 0.1661, 0.5256], ["Ga", 0.8333, 0.4997, 0.5249], ["Ga", 0.9981, 0.834, 0.5243], ["Ga", 0.9995, 0.3325, 0.5247], ["N", 0.0, 0.5, 0.5119], ["N", 0.1667, 0.8333, 0.5119], ["N", 0.0, 0.0, 0.5119], ["N", 0.1667, 0.3333, 0.5119], ["N", 0.3333, 0.6667, 0.5119], ["N", 0.3333, 0.1667, 0.5119], ["N", 0.5, 0.5, 0.5119], ["N", 0.6667, 0.8333, 0.5119], ["N", 0.5, 0.0, 0.5119], ["N", 0.6667, 0.3333, 0.5119], ["N", 0.8333, 0.6667, 0.5119], ["N", 0.8333, 0.1667, 0.5119], ["Ga", 0.0, 0.5, 0.4716], ["Ga", 0.1667, 0.8333, 0.4716], ["Ga", 0.0, 0.0, 0.4716], ["Ga", 0.1667, 0.3333, 0.4716], ["Ga", 0.3333, 0.6667, 0.4716], ["Ga", 0.3333, 0.1667, 0.4716], ["Ga", 0.5, 0.5, 0.4716], ["Ga", 0.6667, 0.8333, 0.4716], ["Ga", 0.5, 0.0, 0.4716], ["Ga", 0.6667, 0.3333, 0.4716], ["Ga", 0.8333, 0.6667, 0.4716], ["Ga", 0.8333, 0.1667, 0.4716], ["N", 0.1667, 0.6667, 0.4584], ["N", 0.3333, 1.0, 0.4584], ["N", 0.1667, 0.1667, 0.4584], ["N", 0.3333, 0.5, 0.4584], ["N", 0.5, 0.8333, 0.4584], ["N", 0.5, 0.3333, 0.4584], ["N", 0.6667, 0.6667, 0.4584], ["N", 0.8333, 1.0, 0.4584], ["N", 0.6667, 0.1667, 0.4584], ["N", 0.8333, 0.5, 0.4584], ["N", 0.0, 0.8333, 0.4584], ["N", 1.0, 0.3333, 0.4584], ["Ga", 0.1667, 0.6667, 0.418], ["Ga", 0.3333, 1.0, 0.418], ["Ga", 0.1667, 0.1667, 0.418], ["Ga", 0.3333, 0.5, 0.418], ["Ga", 0.5, 0.8333, 0.418], ["Ga", 0.5, 0.3333, 0.418], ["Ga", 0.6667, 0.6667, 0.418], ["Ga", 0.8333, 1.0, 0.418], ["Ga", 0.6667, 0.1667, 0.418], ["Ga", 0.8333, 0.5, 0.418], ["Ga", 0.0, 0.8333, 0.418], ["Ga", 1.0, 0.3333, 0.418], ["N", 0.0, 0.5, 0.4048], ["N", 0.1667, 0.8333, 0.4048], ["N", 0.0, 0.0, 0.4048], ["N", 0.1667, 0.3333, 0.4048], ["N", 0.3333, 0.6667, 0.4048], ["N", 0.3333, 0.1667, 0.4048], ["N", 0.5, 0.5, 0.4048], ["N", 0.6667, 0.8333, 0.4048], ["N", 0.5, 0.0, 0.4048], ["N", 0.6667, 0.3333, 0.4048], ["N", 0.8333, 0.6667, 0.4048], ["N", 0.8333, 0.1667, 0.4048], ["Ga", 0.0, 0.5, 0.3644], ["Ga", 0.1667, 0.8333, 0.3644], ["Ga", 0.0, 0.0, 0.3644], ["Ga", 0.1667, 0.3333, 0.3644], ["Ga", 0.3333, 0.6667, 0.3644], ["Ga", 0.3333, 0.1667, 0.3644], ["Ga", 0.5, 0.5, 0.3644], ["Ga", 0.6667, 0.8333, 0.3644], ["Ga", 0.5, 0.0, 0.3644], ["Ga", 0.6667, 0.3333, 0.3644], ["Ga", 0.8333, 0.6667, 0.3644], ["Ga", 0.8333, 0.1667, 0.3644], ["N", 0.1667, 0.6667, 0.3512], ["N", 0.3333, 1.0, 0.3512], ["N", 0.1667, 0.1667, 0.3512], ["N", 0.3333, 0.5, 0.3512], ["N", 0.5, 0.8333, 0.3512], ["N", 0.5, 0.3333, 0.3512], ["N", 0.6667, 0.6667, 0.3512], ["N", 0.8333, 1.0, 0.3512], ["N", 0.6667, 0.1667, 0.3512], ["N", 0.8333, 0.5, 0.3512], ["N", 0.0, 0.8333, 0.3512], ["N", 1.0, 0.3333, 0.3512], ["H", 0.3333, 1.0, 0.3302], ["H", 0.1667, 0.1667, 0.3302], ["H", 0.3333, 0.5, 0.3302], ["H", 0.5, 0.8333, 0.3302], ["H", 0.6667, 0.6667, 0.3302], ["H", 0.6667, 0.1667, 0.3302], ["H", 0.8333, 0.5, 0.3302], ["H", 0.0, 0.8333, 0.3302], ["H", 1.0, 0.3333, 0.3302], ["Ga", 0.0007, 0.499, 0.0003], ["Ga", 0.1674, 0.8331, 0.9979], ["Ga", 0.0013, 0.001, 0.0003], ["Ga", 0.1713, 0.3371, 0.0032], ["Ga", 0.3327, 0.6621, 0.0015], ["Ga", 0.3375, 0.1675, 0.9996], ["Ga", 0.5012, 0.4955, 0.9977], ["Ga", 0.6648, 0.8312, 0.0027], ["Ga", 0.4985, 0.9981, 0.0003], ["Ga", 0.6679, 0.3345, 0.0011], ["Ga", 0.8333, 0.6685, 0.9984], ["Ga", 0.8336, 0.1664, 0.0012], ["N", 0.1661, 0.6662, 0.0126], ["N", 0.3323, 0.9979, 0.013], ["N", 0.1687, 0.166, 0.0128], ["N", 0.3392, 0.5007, 0.0142], ["N", 0.4978, 0.832, 0.0138], ["N", 0.5017, 0.3318, 0.0139], ["N", 0.6655, 0.6638, 0.0132], ["N", 0.8343, 0.0003, 0.0137], ["N", 0.6659, 0.1648, 0.013], ["N", 0.8361, 0.5032, 0.0127], ["N", 0.0027, 0.8353, 0.0124], ["N", 0.9998, 0.3335, 0.0144], ["Ga", 0.1664, 0.6671, 0.0532], ["Ga", 0.3328, 0.9996, 0.0531], ["Ga", 0.1672, 0.1659, 0.0535], ["Ga", 0.3355, 0.5006, 0.0539], ["Ga", 0.4996, 0.8334, 0.054], ["Ga", 0.5, 0.3335, 0.0535], ["Ga", 0.6662, 0.665, 0.0532], ["Ga", 0.834, 0.0003, 0.0539], ["Ga", 0.6663, 0.1663, 0.0536], ["Ga", 0.8339, 0.5011, 0.0532], ["Ga", 0.0006, 0.8333, 0.0529], ["Ga", 0.9998, 0.3337, 0.0542], ["N", 0.0, 0.5, 0.0668], ["N", 0.1667, 0.8333, 0.0668], ["N", 0.0, 0.0, 0.0668], ["N", 0.1667, 0.3333, 0.0668], ["N", 0.3333, 0.6667, 0.0668], ["N", 0.3333, 0.1667, 0.0668], ["N", 0.5, 0.5, 0.0668], ["N", 0.6667, 0.8333, 0.0668], ["N", 0.5, 0.0, 0.0668], ["N", 0.6667, 0.3333, 0.0668], ["N", 0.8333, 0.6667, 0.0668], ["N", 0.8333, 0.1667, 0.0668], ["Ga", 0.0, 0.5, 0.1071], ["Ga", 0.1667, 0.8333, 0.1071], ["Ga", 0.0, 0.0, 0.1071], ["Ga", 0.1667, 0.3333, 0.1071], ["Ga", 0.3333, 0.6667, 0.1071], ["Ga", 0.3333, 0.1667, 0.1071], ["Ga", 0.5, 0.5, 0.1071], ["Ga", 0.6667, 0.8333, 0.1071], ["Ga", 0.5, 0.0, 0.1071], ["Ga", 0.6667, 0.3333, 0.1071], ["Ga", 0.8333, 0.6667, 0.1071], ["Ga", 0.8333, 0.1667, 0.1071], ["N", 0.1667, 0.6667, 0.1203], ["N", 0.3333, 1.0, 0.1203], ["N", 0.1667, 0.1667, 0.1203], ["N", 0.3333, 0.5, 0.1203], ["N", 0.5, 0.8333, 0.1203], ["N", 0.5, 0.3333, 0.1203], ["N", 0.6667, 0.6667, 0.1203], ["N", 0.8333, 1.0, 0.1203], ["N", 0.6667, 0.1667, 0.1203], ["N", 0.8333, 0.5, 0.1203], ["N", 0.0, 0.8333, 0.1203], ["N", 1.0, 0.3333, 0.1203], ["Ga", 0.1667, 0.6667, 0.1607], ["Ga", 0.3333, 1.0, 0.1607], ["Ga", 0.1667, 0.1667, 0.1607], ["Ga", 0.3333, 0.5, 0.1607], ["Ga", 0.5, 0.8333, 0.1607], ["Ga", 0.5, 0.3333, 0.1607], ["Ga", 0.6667, 0.6667, 0.1607], ["Ga", 0.8333, 1.0, 0.1607], ["Ga", 0.6667, 0.1667, 0.1607], ["Ga", 0.8333, 0.5, 0.1607], ["Ga", 0.0, 0.8333, 0.1607], ["Ga", 1.0, 0.3333, 0.1607], ["N", 0.0, 0.5, 0.1739], ["N", 0.1667, 0.8333, 0.1739], ["N", 0.0, 0.0, 0.1739], ["N", 0.1667, 0.3333, 0.1739], ["N", 0.3333, 0.6667, 0.1739], ["N", 0.3333, 0.1667, 0.1739], ["N", 0.5, 0.5, 0.1739], ["N", 0.6667, 0.8333, 0.1739], ["N", 0.5, 0.0, 0.1739], ["N", 0.6667, 0.3333, 0.1739], ["N", 0.8333, 0.6667, 0.1739], ["N", 0.8333, 0.1667, 0.1739], ["Ga", 0.0, 0.5, 0.2143], ["Ga", 0.1667, 0.8333, 0.2143], ["Ga", 0.0, 0.0, 0.2143], ["Ga", 0.1667, 0.3333, 0.2143], ["Ga", 0.3333, 0.6667, 0.2143], ["Ga", 0.3333, 0.1667, 0.2143], ["Ga", 0.5, 0.5, 0.2143], ["Ga", 0.6667, 0.8333, 0.2143], ["Ga", 0.5, 0.0, 0.2143], ["Ga", 0.6667, 0.3333, 0.2143], ["Ga", 0.8333, 0.6667, 0.2143], ["Ga", 0.8333, 0.1667, 0.2143], ["N", 0.1667, 0.6667, 0.2275], ["N", 0.3333, 1.0, 0.2275], ["N", 0.1667, 0.1667, 0.2275], ["N", 0.3333, 0.5, 0.2275], ["N", 0.5, 0.8333, 0.2275], ["N", 0.5, 0.3333, 0.2275], ["N", 0.6667, 0.6667, 0.2275], ["N", 0.8333, 1.0, 0.2275], ["N", 0.6667, 0.1667, 0.2275], ["N", 0.8333, 0.5, 0.2275], ["N", 0.0, 0.8333, 0.2275], ["N", 1.0, 0.3333, 0.2275], ["H", 0.3333, 1.0, 0.2485], ["H", 0.1667, 0.1667, 0.2485], ["H", 0.3333, 0.5, 0.2485], ["H", 0.5, 0.8333, 0.2485], ["H", 0.6667, 0.6667, 0.2485], ["H", 0.6667, 0.1667, 0.2485], ["H", 0.8333, 0.5, 0.2485], ["H", 0.0, 0.8333, 0.2485], ["H", 1.0, 0.3333, 0.2485], ["Ga", 0.8983, 0.1818, 0.6984], ["Ga", 0.6026, 0.4421, 0.8728], ["Ga", 0.3665, 0.0251, 0.943], ["O", 0.0129, 0.3543, 0.8651], ["O", 0.8727, 0.6815, 0.6164], ["O", 0.6841, 0.6283, 0.6551], ["O", 0.3689, 0.9469, 0.7043], ["O", 0.1883, 0.608, 0.9153], ["O", 0.6896, 0.7248, 0.7081], ["O", 0.3644, 0.1685, 0.9622], ["O", 0.8514, 0.1876, 0.9626], ["O", 0.5123, 0.2684, 0.6648], ["O", 0.4224, 0.3954, 0.8673], ["Ga", 0.3509, 0.3744, 0.8318], ["Ga", 0.563, 0.6425, 0.6785], ["Ga", 0.6286, 0.2033, 0.8946], ["Ga", 0.013, 0.1877, 0.9489], ["O", 0.051, 0.2304, 0.7662], ["O", 0.7305, 0.1742, 0.6986], ["O", 0.9009, 0.0362, 0.7182], ["Ga", 0.7995, 0.4649, 0.7751], ["O", 0.9024, 0.9161, 0.6661], ["Ga", 0.3648, 0.2402, 0.6876], ["Sr", 0.9706, 0.5581, 0.8656], ["Ga", 0.5886, 0.7294, 0.8299], ["O", 0.5024, 0.4693, 0.9611], ["O", 0.1707, 0.5509, 0.7656], ["O", 0.8597, 0.411, 0.6588], ["Ga", 0.0388, 0.3765, 0.7503], ["O", 0.5025, 0.5942, 0.7545], ["O", 0.9762, 0.6783, 0.9089], ["O", 0.5072, 0.8147, 0.912], ["O", 0.292, 0.9064, 0.9123], ["O", 0.4326, 0.4344, 0.6167], ["Ga", 0.5359, 0.3454, 0.9427], ["Ga", 0.2791, 0.3982, 0.641], ["Ga", 0.8108, 0.7925, 0.6369], ["Sr", 0.6429, 0.1507, 0.6516], ["O", 0.015, 0.4863, 0.8188], ["O", 0.7719, 0.6008, 0.8681], ["O", 0.2702, 0.4336, 0.7319], ["Ga", 0.8175, 0.8413, 0.9493], ["O", 0.0034, 0.4861, 0.9609], ["O", 0.6599, 0.8411, 0.9642], ["O", 0.4538, 0.0796, 0.7671], ["O", 0.8288, 0.2242, 0.6151], ["Ga", 0.6638, 0.2199, 0.8292], ["O", 0.1708, 0.8638, 0.7502], ["O", 0.6733, 0.3832, 0.6147], ["O", 0.0095, 0.8063, 0.7056], ["O", 0.6861, 0.3404, 0.9628], ["Ga", 0.9735, 0.3343, 0.639], ["Ga", 0.0394, 0.0857, 0.6502], ["O", 0.6697, 0.8135, 0.6165], ["O", 0.2417, 0.7779, 0.6561], ["O", 0.5822, 0.0375, 0.8787], ["O", 0.9491, 0.1835, 0.6617], ["O", 0.0317, 0.3578, 0.711], ["O", 0.4852, 0.9703, 0.9617], ["O", 0.2219, 0.1048, 0.7064], ["O", 0.1542, 0.2963, 0.8196], ["O", 0.3563, 0.2764, 0.7691], ["Ga", 0.3523, 0.7982, 0.6858], ["O", 0.4258, 0.5613, 0.825], ["O", 0.3425, 0.6571, 0.6156], ["O", 0.5872, 0.7479, 0.8676], ["O", 0.2279, 0.2208, 0.6561], ["O", 0.0195, 0.5294, 0.6158], ["Sr", 0.3473, 0.5776, 0.8784], ["Ga", 0.4908, 0.8115, 0.9494], ["Ga", 0.4546, 0.2021, 0.7926], ["Ga", 0.4167, 0.8911, 0.8897], ["O", 0.3204, 0.7858, 0.8597], ["O", 0.868, 0.3738, 0.754], ["Ga", 0.2183, 0.4666, 0.6966], ["Sr", 0.7458, 0.4151, 0.7057], ["Ga", 0.3479, 0.6285, 0.7463], ["O", 0.2931, 0.6486, 0.7087], ["O", 0.7117, 0.517, 0.7495], ["O", 0.8063, 0.1731, 0.8238], ["Ga", 0.4008, 0.8907, 0.8282], ["O", 0.7685, 0.7913, 0.9137], ["O", 0.511, 0.7874, 0.6684], ["O", 0.3354, 0.6506, 0.963], ["O", 0.4281, 0.8134, 0.7546], ["O", 0.5201, 0.9665, 0.6173], ["O", 0.5452, 0.8691, 0.8167], ["Ga", 0.491, 0.3131, 0.6301], ["O", 0.8105, 0.3017, 0.9097], ["O", 0.6387, 0.4622, 0.9117], ["Ga", 0.6894, 0.8819, 0.8923], ["Ga", 0.8404, 0.514, 0.6321], ["O", 0.0676, 0.3075, 0.9196], ["Ga", 0.7341, 0.9862, 0.8072], ["Ga", 0.6859, 0.6674, 0.7452], ["O", 0.6655, 0.3126, 0.8622], ["Ga", 0.0087, 0.8261, 0.7686], ["O", 0.4986, 0.1856, 0.9199], ["Ga", 0.1373, 0.7398, 0.9277], ["Ga", 0.8344, 0.3355, 0.9472], ["Ga", 0.9254, 0.0363, 0.7576], ["Ga", 0.8854, 0.8669, 0.7036], ["O", 0.3985, 0.1497, 0.6115], ["O", 0.253, 0.8036, 0.802], ["O", 0.0567, 0.0104, 0.7799], ["O", 0.1884, 0.8485, 0.96], ["O", 0.1663, 0.3441, 0.9655], ["Ga", 0.4148, 0.403, 0.7417], ["O", 0.843, 0.702, 0.9616], ["O", 0.8412, 0.0508, 0.8985], ["Ga", 0.7964, 0.643, 0.9062], ["O", 0.494, 0.3734, 0.7118], ["Sr", 0.6098, 0.0403, 0.7386], ["Ga", 0.5094, 0.8083, 0.6307], ["Ga", 0.1836, 0.201, 0.7885], ["Ga", 0.167, 0.4902, 0.9441], ["Ga", 0.9272, 0.2354, 0.8932], ["O", 0.9584, 0.6506, 0.7845], ["O", 0.4825, 0.0827, 0.8232], ["O", 0.3271, 0.211, 0.8169], ["Ga", 0.0022, 0.3175, 0.8278], ["O", 0.152, 0.4661, 0.6582], ["O", 0.6574, 0.3348, 0.8001], ["Ga", 0.1951, 0.9318, 0.7129], ["O", 0.7653, 0.8442, 0.8168], ["O", 0.9788, 0.9794, 0.6176], ["O", 0.9771, 0.0136, 0.9608], ["O", 0.1303, 0.3312, 0.6155], ["O", 0.7651, 0.0236, 0.7708], ["Ga", 0.185, 0.6234, 0.6373], ["Ga", 0.3299, 0.8925, 0.7678], ["O", 0.857, 0.8254, 0.7516], ["O", 0.3809, 0.4861, 0.6746], ["Ga", 0.1095, 0.6216, 0.7934]]}, "structure_after_r2scan": {"lattice_angstrom": [[9.567, 5.524, 0.0], [-9.567, 5.524, 0.0], [0.0, 0.0, 48.484]], "sites_fractional": [["Ga", 0.002, 0.5002, 0.5774], ["Ga", 0.1657, 0.8346, 0.5719], ["Ga", 0.001, 0.0054, 0.5808], ["Ga", 0.1628, 0.3333, 0.5787], ["Ga", 0.337, 0.6668, 0.5771], ["Ga", 0.3374, 0.166, 0.5784], ["Ga", 0.492, 0.4945, 0.5797], ["Ga", 0.6708, 0.8356, 0.5785], ["Ga", 0.5003, 0.9992, 0.5806], ["Ga", 0.665, 0.3352, 0.5779], ["Ga", 0.8349, 0.6669, 0.5786], ["Ga", 0.832, 0.1739, 0.5801], ["N", 0.1695, 0.6683, 0.565], ["N", 0.3348, 0.9968, 0.5646], ["N", 0.1685, 0.1673, 0.5665], ["N", 0.3309, 0.4987, 0.565], ["N", 0.5029, 0.8333, 0.5652], ["N", 0.5003, 0.3365, 0.5643], ["N", 0.665, 0.6632, 0.5667], ["N", 0.835, 0.0058, 0.5664], ["N", 0.662, 0.1668, 0.5657], ["N", 0.8363, 0.5021, 0.5652], ["N", 0.999, 0.8368, 0.5654], ["N", 0.9993, 0.335, 0.5644], ["Ga", 0.1672, 0.6654, 0.5242], ["Ga", 0.336, 0.0015, 0.5245], ["Ga", 0.1668, 0.1667, 0.5259], ["Ga", 0.3332, 0.4991, 0.5251], ["Ga", 0.501, 0.8341, 0.5253], ["Ga", 0.5004, 0.3344, 0.525], ["Ga", 0.6654, 0.6654, 0.5258], ["Ga", 0.8336, 0.0016, 0.5259], ["Ga", 0.6662, 0.1665, 0.5257], ["Ga", 0.8333, 0.4999, 0.5251], ["Ga", 0.9981, 0.8342, 0.5246], ["Ga", 0.9996, 0.3327, 0.5249], ["N", 0.0, 0.5, 0.5119], ["N", 0.1667, 0.8333, 0.5119], ["N", 0.0, 0.0, 0.5119], ["N", 0.1667, 0.3333, 0.5119], ["N", 0.3333, 0.6667, 0.5119], ["N", 0.3333, 0.1667, 0.5119], ["N", 0.5, 0.5, 0.5119], ["N", 0.6667, 0.8333, 0.5119], ["N", 0.5, 0.0, 0.5119], ["N", 0.6667, 0.3333, 0.5119], ["N", 0.8333, 0.6667, 0.5119], ["N", 0.8333, 0.1667, 0.5119], ["Ga", 0.0, 0.5, 0.4716], ["Ga", 0.1667, 0.8333, 0.4716], ["Ga", 0.0, 0.0, 0.4716], ["Ga", 0.1667, 0.3333, 0.4716], ["Ga", 0.3333, 0.6667, 0.4716], ["Ga", 0.3333, 0.1667, 0.4716], ["Ga", 0.5, 0.5, 0.4716], ["Ga", 0.6667, 0.8333, 0.4716], ["Ga", 0.5, 0.0, 0.4716], ["Ga", 0.6667, 0.3333, 0.4716], ["Ga", 0.8333, 0.6667, 0.4716], ["Ga", 0.8333, 0.1667, 0.4716], ["N", 0.1667, 0.6667, 0.4584], ["N", 0.3333, 1.0, 0.4584], ["N", 0.1667, 0.1667, 0.4584], ["N", 0.3333, 0.5, 0.4584], ["N", 0.5, 0.8333, 0.4584], ["N", 0.5, 0.3333, 0.4584], ["N", 0.6667, 0.6667, 0.4584], ["N", 0.8333, 1.0, 0.4584], ["N", 0.6667, 0.1667, 0.4584], ["N", 0.8333, 0.5, 0.4584], ["N", 0.0, 0.8333, 0.4584], ["N", 1.0, 0.3333, 0.4584], ["Ga", 0.1667, 0.6667, 0.418], ["Ga", 0.3333, 1.0, 0.418], ["Ga", 0.1667, 0.1667, 0.418], ["Ga", 0.3333, 0.5, 0.418], ["Ga", 0.5, 0.8333, 0.418], ["Ga", 0.5, 0.3333, 0.418], ["Ga", 0.6667, 0.6667, 0.418], ["Ga", 0.8333, 1.0, 0.418], ["Ga", 0.6667, 0.1667, 0.418], ["Ga", 0.8333, 0.5, 0.418], ["Ga", 0.0, 0.8333, 0.418], ["Ga", 1.0, 0.3333, 0.418], ["N", 0.0, 0.5, 0.4048], ["N", 0.1667, 0.8333, 0.4048], ["N", 0.0, 0.0, 0.4048], ["N", 0.1667, 0.3333, 0.4048], ["N", 0.3333, 0.6667, 0.4048], ["N", 0.3333, 0.1667, 0.4048], ["N", 0.5, 0.5, 0.4048], ["N", 0.6667, 0.8333, 0.4048], ["N", 0.5, 0.0, 0.4048], ["N", 0.6667, 0.3333, 0.4048], ["N", 0.8333, 0.6667, 0.4048], ["N", 0.8333, 0.1667, 0.4048], ["Ga", 0.0, 0.5, 0.3644], ["Ga", 0.1667, 0.8333, 0.3644], ["Ga", 0.0, 0.0, 0.3644], ["Ga", 0.1667, 0.3333, 0.3644], ["Ga", 0.3333, 0.6667, 0.3644], ["Ga", 0.3333, 0.1667, 0.3644], ["Ga", 0.5, 0.5, 0.3644], ["Ga", 0.6667, 0.8333, 0.3644], ["Ga", 0.5, 0.0, 0.3644], ["Ga", 0.6667, 0.3333, 0.3644], ["Ga", 0.8333, 0.6667, 0.3644], ["Ga", 0.8333, 0.1667, 0.3644], ["N", 0.1667, 0.6667, 0.3512], ["N", 0.3333, 1.0, 0.3512], ["N", 0.1667, 0.1667, 0.3512], ["N", 0.3333, 0.5, 0.3512], ["N", 0.5, 0.8333, 0.3512], ["N", 0.5, 0.3333, 0.3512], ["N", 0.6667, 0.6667, 0.3512], ["N", 0.8333, 1.0, 0.3512], ["N", 0.6667, 0.1667, 0.3512], ["N", 0.8333, 0.5, 0.3512], ["N", 0.0, 0.8333, 0.3512], ["N", 1.0, 0.3333, 0.3512], ["H", 0.3333, 1.0, 0.3302], ["H", 0.1667, 0.1667, 0.3302], ["H", 0.3333, 0.5, 0.3302], ["H", 0.5, 0.8333, 0.3302], ["H", 0.6667, 0.6667, 0.3302], ["H", 0.6667, 0.1667, 0.3302], ["H", 0.8333, 0.5, 0.3302], ["H", 0.0, 0.8333, 0.3302], ["H", 1.0, 0.3333, 0.3302], ["Ga", 0.9996, 0.499, 0.0003], ["Ga", 0.1666, 0.8332, 0.9981], ["Ga", 0.0005, 0.001, 1.0], ["Ga", 0.17, 0.3365, 0.0028], ["Ga", 0.3314, 0.6617, 0.0014], ["Ga", 0.3365, 0.1672, 0.9998], ["Ga", 0.5001, 0.4954, 0.9977], ["Ga", 0.6637, 0.8311, 0.0025], ["Ga", 0.4976, 0.9978, 0.0002], ["Ga", 0.6666, 0.3346, 0.0012], ["Ga", 0.8324, 0.6689, 0.9986], ["Ga", 0.8329, 0.1665, 0.0011], ["N", 0.1653, 0.6661, 0.0127], ["N", 0.3319, 0.9979, 0.0131], ["N", 0.1677, 0.1657, 0.0128], ["N", 0.3378, 0.5001, 0.0141], ["N", 0.497, 0.8318, 0.0138], ["N", 0.5008, 0.332, 0.014], ["N", 0.6643, 0.6639, 0.0133], ["N", 0.8334, 0.0001, 0.0136], ["N", 0.6652, 0.1649, 0.013], ["N", 0.8352, 0.5033, 0.0128], ["N", 0.0022, 0.8358, 0.0125], ["N", 0.9992, 0.3335, 0.0144], ["Ga", 0.1662, 0.6671, 0.0532], ["Ga", 0.3328, 0.9996, 0.0531], ["Ga", 0.167, 0.1659, 0.0534], ["Ga", 0.3353, 0.5004, 0.0538], ["Ga", 0.4994, 0.8333, 0.0539], ["Ga", 0.4999, 0.3336, 0.0535], ["Ga", 0.666, 0.665, 0.0532], ["Ga", 0.8338, 0.0003, 0.0538], ["Ga", 0.6661, 0.1663, 0.0535], ["Ga", 0.8339, 0.5012, 0.0532], ["Ga", 0.0005, 0.8335, 0.0529], ["Ga", 0.9998, 0.3338, 0.0541], ["N", 0.0, 0.5, 0.0668], ["N", 0.1667, 0.8333, 0.0668], ["N", 0.0, 0.0, 0.0668], ["N", 0.1667, 0.3333, 0.0668], ["N", 0.3333, 0.6667, 0.0668], ["N", 0.3333, 0.1667, 0.0668], ["N", 0.5, 0.5, 0.0668], ["N", 0.6667, 0.8333, 0.0668], ["N", 0.5, 0.0, 0.0668], ["N", 0.6667, 0.3333, 0.0668], ["N", 0.8333, 0.6667, 0.0668], ["N", 0.8333, 0.1667, 0.0668], ["Ga", 0.0, 0.5, 0.1071], ["Ga", 0.1667, 0.8333, 0.1071], ["Ga", 0.0, 0.0, 0.1071], ["Ga", 0.1667, 0.3333, 0.1071], ["Ga", 0.3333, 0.6667, 0.1071], ["Ga", 0.3333, 0.1667, 0.1071], ["Ga", 0.5, 0.5, 0.1071], ["Ga", 0.6667, 0.8333, 0.1071], ["Ga", 0.5, 0.0, 0.1071], ["Ga", 0.6667, 0.3333, 0.1071], ["Ga", 0.8333, 0.6667, 0.1071], ["Ga", 0.8333, 0.1667, 0.1071], ["N", 0.1667, 0.6667, 0.1203], ["N", 0.3333, 1.0, 0.1203], ["N", 0.1667, 0.1667, 0.1203], ["N", 0.3333, 0.5, 0.1203], ["N", 0.5, 0.8333, 0.1203], ["N", 0.5, 0.3333, 0.1203], ["N", 0.6667, 0.6667, 0.1203], ["N", 0.8333, 1.0, 0.1203], ["N", 0.6667, 0.1667, 0.1203], ["N", 0.8333, 0.5, 0.1203], ["N", 0.0, 0.8333, 0.1203], ["N", 1.0, 0.3333, 0.1203], ["Ga", 0.1667, 0.6667, 0.1607], ["Ga", 0.3333, 1.0, 0.1607], ["Ga", 0.1667, 0.1667, 0.1607], ["Ga", 0.3333, 0.5, 0.1607], ["Ga", 0.5, 0.8333, 0.1607], ["Ga", 0.5, 0.3333, 0.1607], ["Ga", 0.6667, 0.6667, 0.1607], ["Ga", 0.8333, 1.0, 0.1607], ["Ga", 0.6667, 0.1667, 0.1607], ["Ga", 0.8333, 0.5, 0.1607], ["Ga", 0.0, 0.8333, 0.1607], ["Ga", 1.0, 0.3333, 0.1607], ["N", 0.0, 0.5, 0.1739], ["N", 0.1667, 0.8333, 0.1739], ["N", 0.0, 0.0, 0.1739], ["N", 0.1667, 0.3333, 0.1739], ["N", 0.3333, 0.6667, 0.1739], ["N", 0.3333, 0.1667, 0.1739], ["N", 0.5, 0.5, 0.1739], ["N", 0.6667, 0.8333, 0.1739], ["N", 0.5, 0.0, 0.1739], ["N", 0.6667, 0.3333, 0.1739], ["N", 0.8333, 0.6667, 0.1739], ["N", 0.8333, 0.1667, 0.1739], ["Ga", 0.0, 0.5, 0.2143], ["Ga", 0.1667, 0.8333, 0.2143], ["Ga", 0.0, 0.0, 0.2143], ["Ga", 0.1667, 0.3333, 0.2143], ["Ga", 0.3333, 0.6667, 0.2143], ["Ga", 0.3333, 0.1667, 0.2143], ["Ga", 0.5, 0.5, 0.2143], ["Ga", 0.6667, 0.8333, 0.2143], ["Ga", 0.5, 0.0, 0.2143], ["Ga", 0.6667, 0.3333, 0.2143], ["Ga", 0.8333, 0.6667, 0.2143], ["Ga", 0.8333, 0.1667, 0.2143], ["N", 0.1667, 0.6667, 0.2275], ["N", 0.3333, 1.0, 0.2275], ["N", 0.1667, 0.1667, 0.2275], ["N", 0.3333, 0.5, 0.2275], ["N", 0.5, 0.8333, 0.2275], ["N", 0.5, 0.3333, 0.2275], ["N", 0.6667, 0.6667, 0.2275], ["N", 0.8333, 1.0, 0.2275], ["N", 0.6667, 0.1667, 0.2275], ["N", 0.8333, 0.5, 0.2275], ["N", 0.0, 0.8333, 0.2275], ["N", 1.0, 0.3333, 0.2275], ["H", 0.3333, 1.0, 0.2485], ["H", 0.1667, 0.1667, 0.2485], ["H", 0.3333, 0.5, 0.2485], ["H", 0.5, 0.8333, 0.2485], ["H", 0.6667, 0.6667, 0.2485], ["H", 0.6667, 0.1667, 0.2485], ["H", 0.8333, 0.5, 0.2485], ["H", 0.0, 0.8333, 0.2485], ["H", 1.0, 0.3333, 0.2485], ["Ga", 0.8938, 0.1864, 0.6984], ["Ga", 0.6, 0.4434, 0.8726], ["Ga", 0.3655, 0.0269, 0.943], ["O", 0.0013, 0.357, 0.8645], ["O", 0.8679, 0.6838, 0.6168], ["O", 0.6811, 0.6365, 0.6558], ["O", 0.3611, 0.9514, 0.7046], ["O", 0.1873, 0.6114, 0.9156], ["O", 0.6821, 0.7337, 0.7084], ["O", 0.3634, 0.169, 0.9625], ["O", 0.8485, 0.1885, 0.9626], ["O", 0.5094, 0.2718, 0.6653], ["O", 0.4199, 0.3993, 0.8675], ["Ga", 0.3445, 0.3783, 0.8322], ["Ga", 0.5594, 0.6523, 0.6787], ["Ga", 0.6253, 0.2044, 0.8944], ["Ga", 0.0079, 0.187, 0.948], ["O", 0.0409, 0.2385, 0.7666], ["O", 0.7252, 0.1769, 0.6984], ["O", 0.8995, 0.0435, 0.7181], ["Ga", 0.7893, 0.4715, 0.7755], ["O", 0.9008, 0.9218, 0.6665], ["Ga", 0.3573, 0.2376, 0.6877], ["Sr", 0.9788, 0.573, 0.8647], ["Ga", 0.586, 0.7349, 0.8296], ["O", 0.4985, 0.4692, 0.9611], ["O", 0.1608, 0.5572, 0.765], ["O", 0.8558, 0.4132, 0.6588], ["Ga", 0.0275, 0.3828, 0.7502], ["O", 0.4936, 0.6011, 0.7541], ["O", 0.9746, 0.6818, 0.909], ["O", 0.5035, 0.8137, 0.912], ["O", 0.2906, 0.9086, 0.9125], ["O", 0.4338, 0.441, 0.617], ["Ga", 0.5348, 0.3478, 0.9425], ["Ga", 0.2801, 0.4074, 0.6413], ["Ga", 0.8098, 0.798, 0.6375], ["Sr", 0.6393, 0.1543, 0.6518], ["O", 0.0048, 0.4888, 0.8179], ["O", 0.7703, 0.6011, 0.8676], ["O", 0.2631, 0.4396, 0.7312], ["Ga", 0.8147, 0.8414, 0.949], ["O", 0.0003, 0.4859, 0.9611], ["O", 0.6563, 0.8395, 0.9641], ["O", 0.4439, 0.0848, 0.7674], ["O", 0.8289, 0.2293, 0.6151], ["Ga", 0.6555, 0.2221, 0.8287], ["O", 0.1607, 0.8701, 0.7508], ["O", 0.6702, 0.3848, 0.6149], ["O", 0.999, 0.8031, 0.7055], ["O", 0.6835, 0.342, 0.963], ["Ga", 0.9716, 0.3385, 0.6395], ["Ga", 0.0402, 0.0905, 0.6511], ["O", 0.6692, 0.8192, 0.6167], ["O", 0.2388, 0.7853, 0.6554], ["O", 0.5841, 0.0373, 0.8796], ["O", 0.9492, 0.189, 0.662], ["O", 0.023, 0.3643, 0.7109], ["O", 0.4824, 0.9694, 0.9618], ["O", 0.2085, 0.0996, 0.7046], ["O", 0.1486, 0.3046, 0.8197], ["O", 0.3474, 0.2836, 0.769], ["Ga", 0.347, 0.8053, 0.6855], ["O", 0.4237, 0.5659, 0.8257], ["O", 0.3417, 0.6621, 0.6158], ["O", 0.5916, 0.7564, 0.8673], ["O", 0.2284, 0.23, 0.6566], ["O", 0.0175, 0.5357, 0.6156], ["Sr", 0.3548, 0.5853, 0.8793], ["Ga", 0.4874, 0.8105, 0.9492], ["Ga", 0.4458, 0.2087, 0.7925], ["Ga", 0.4148, 0.8932, 0.8898], ["O", 0.3165, 0.7883, 0.86], ["O", 0.8579, 0.3818, 0.7539], ["Ga", 0.2104, 0.4735, 0.6965], ["Sr", 0.7397, 0.4173, 0.7065], ["Ga", 0.3385, 0.6343, 0.7459], ["O", 0.2841, 0.6556, 0.7083], ["O", 0.7008, 0.5225, 0.7499], ["O", 0.7982, 0.1761, 0.823], ["Ga", 0.3937, 0.8934, 0.8282], ["O", 0.7673, 0.7941, 0.9133], ["O", 0.5096, 0.7999, 0.6686], ["O", 0.3328, 0.6496, 0.9631], ["O", 0.4173, 0.8185, 0.7548], ["O", 0.519, 0.9714, 0.617], ["O", 0.539, 0.8725, 0.8169], ["Ga", 0.4879, 0.3169, 0.6307], ["O", 0.8058, 0.3035, 0.9099], ["O", 0.6358, 0.4657, 0.9117], ["Ga", 0.689, 0.8895, 0.8925], ["Ga", 0.8381, 0.5166, 0.6322], ["O", 0.0636, 0.3123, 0.9194], ["Ga", 0.7253, 0.989, 0.8061], ["Ga", 0.6778, 0.6744, 0.7454], ["O", 0.6554, 0.3101, 0.8621], ["Ga", 0.9994, 0.834, 0.7695], ["O", 0.4967, 0.187, 0.92], ["Ga", 0.1356, 0.7426, 0.9278], ["Ga", 0.8308, 0.3361, 0.9472], ["Ga", 0.918, 0.0442, 0.7575], ["Ga", 0.8801, 0.8712, 0.7042], ["O", 0.3908, 0.153, 0.6125], ["O", 0.2435, 0.807, 0.8025], ["O", 0.0477, 0.0185, 0.7803], ["O", 0.1867, 0.8496, 0.9602], ["O", 0.1612, 0.342, 0.9652], ["Ga", 0.4072, 0.4095, 0.7414], ["O", 0.84, 0.7033, 0.962], ["O", 0.8417, 0.0568, 0.9003], ["Ga", 0.7949, 0.6457, 0.9053], ["O", 0.483, 0.3714, 0.712], ["Sr", 0.5968, 0.0447, 0.738], ["Ga", 0.5085, 0.8141, 0.6309], ["Ga", 0.1754, 0.2092, 0.7886], ["Ga", 0.1621, 0.4893, 0.9438], ["Ga", 0.9232, 0.2403, 0.893], ["O", 0.9481, 0.6568, 0.7849], ["O", 0.4739, 0.0849, 0.8235], ["O", 0.3192, 0.2154, 0.817], ["Ga", 0.9931, 0.3208, 0.8272], ["O", 0.1465, 0.4725, 0.6582], ["O", 0.648, 0.3397, 0.8002], ["Ga", 0.1837, 0.9292, 0.713], ["O", 0.7594, 0.8472, 0.8149], ["O", 0.9804, 0.9852, 0.6181], ["O", 0.9735, 0.0143, 0.9607], ["O", 0.1325, 0.3393, 0.6156], ["O", 0.7546, 0.0288, 0.7697], ["Ga", 0.1825, 0.6293, 0.6371], ["Ga", 0.32, 0.8978, 0.7683], ["O", 0.8502, 0.832, 0.7513], ["O", 0.3778, 0.5003, 0.6743], ["Ga", 0.0996, 0.6267, 0.7929]]}, "definitions": "The barrier for holes is the channel's valence edge less the insulator's, and that for electrons is the insulator's conduction edge less the channel's. By our own rule, the glass's valence edge passes over one filled level for every 20 anions, which in oxides usually puts it 0.2 to 0.7 eV under the highest, and with nitrogen can put it further. Its conduction edge passes over up to as many empty levels that are spread over fewer than ten atoms.", "run_times": ["r²SCAN and HSE06 on the channel's crystal (4 atoms): 11 s on 16 vCPUs (Intel Xeon).", "melt, quench and vibrations of the glass with PET-MAD, 6 runs (120 atoms): 3,302 to 3,759 s each on 4 vCPUs (AMD EPYC).", "r²SCAN relaxation of the glass in the DFT code, 6 runs (120 atoms): 122 to 417 s each on 16 vCPUs (AMD EPYC, Intel Xeon).", "levels of the glass in the DFT code, once with HSE06 and twice with dielectric-dependent PBE0, 6 runs (120 atoms): 398 to 7,417 s each on 16 vCPUs (AMD EPYC, Intel Xeon).", "melt and quench of the insulator on the channel with PET-MAD, 10 runs (302 atoms): 1,007 to 2,652 s each on 16 vCPUs (AMD EPYC, Intel Xeon).", "r²SCAN relaxation of the stack in the DFT code, 10 runs (392 atoms): 296 to 719 s each on 16 vCPUs (AMD EPYC, Intel Xeon)."]}